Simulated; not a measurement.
{"material": "PdH on c-BN(001)", "family": "contacts to nitride semiconductors", "design": {"semiconductor": "c-BN", "face": "(001)", "contact": "PdH"}, "name": "PdH on c-BN(001)", "semiconductor": "c-BN", "semiconductor_face": "(001)", "contact": "PdH", "contact_structure": "relaxed from COD 1539199", "contact_space_group": "Fm-3m", "spin": "none, so any magnetic order is left out", "terminating_element": null, "segregated_element": null, "method": "Periodic cells of alternating semiconductor and contact, each with two interfaces and its own orientation of the contact, which takes the strain. The learned potential PET-MAD chose each cell's endings and arrangement. Our DFT code then relaxed all but the semiconductor's middle in r²SCAN (PAW, 480 eV). A barrier joins r²SCAN's Fermi level to the bulk's HSE06 band edges through the electrostatic potential in that middle, with spin–orbit coupling in the valence edge. It and the interface energy are means of the cell's two interfaces. The interface energy is against the bulk semiconductor and the strained contact, whose strain energy is the learned potential's, at the chemical potentials given, which are in the middle of any range that is left free, and against the pure element for any added atoms. That with no reservoir has each cell at the potentials that favour it least, of those that the two crystals allow. A relaxation has settled once its forces are under 0.12 eV/Å and the next step promises under 0.03 eV, or once they are under 0.35 eV/Å and two steps have gained under 0.03 eV.", "check_against_measurements": {"summary": "This method failed its comparison with measurements on such contacts. Against published electron barriers of 13 contacts on GaN and AlN, it was 1.16 eV off (root mean square), though studies of n-type and p-type layers differ by more than that among themselves. Within one study, the difference between two contacts was 1.00 eV off, which is worse than the 0.42 eV of predicting none. AlGaN₂, BN, most compounds and interface energies are unchecked. That comparison came before the search was made to favour stoichiometric faces, and a rerun of most of its cases was still worse than predicting none. The calculated gaps of GaN and AlN are 3.15 and 5.61 eV, against a measured 3.43 (Liu et al., MRS Proceedings) and 6.02 (Physical Review B 82, 075208, 2010). So these values are this method's, and aren't known to be a real contact's.", "properties": {}}, "notes": ["every interface is clean and at 0 K; the search lets the outer 3 to 4 Å of each crystal mix, which for a reactive metal can take up most or all of the contact, as that may be only 11 Å thick", "the search is short and can miss the lowest arrangement, and the barriers have no image lowering or band bending", "the k-mesh is shifted to leave out the zone's centre, so states at a band's very edge aren't sampled; a negative barrier means that the Fermi level lies in the band, and its size is rough", "VASP supplied the band edges' small steps from the k-mesh to the true extrema, and the spin–orbit shift", "in choosing the cells, any more or less N than a stoichiometric face has was priced at whichever end of the semiconductor's range of chemical potentials favours it least"], "caution": "Some of these results are doubtful; see the notes after them.", "electron_barrier_eV": 2.94, "hole_barrier_eV": 2.84, "hse06_band_gap_eV": 5.78, "interface_energy_J_per_m2": 2.92, "interface_energy_with_no_reservoir_J_per_m2": 3.1, "values_are": "means over the cells", "cells_without_a_result": 0, "barrier_standard_error_eV": 0.43, "barrier_standard_error_is": "from the difference between a cell's two interfaces", "chemical_potentials_against_the_elements_eV": {"B": -1.32, "N": -1.32, "Pd": -0.07, "H": -0.07}, "cells": [{"contact_face": "(111)", "contact_strains_percent": [5.7, 1.7], "area_angstrom2": 39.2, "formula": "H33B55N55Pd25", "electron_barrier_eV": 2.95, "hole_barrier_eV": 2.83, "interface_energy_J_per_m2": 2.79, "rough_electron_barriers_at_the_semiconductors_upper_and_lower_faces_from_the_field_in_its_middle_eV": [2.24, 3.66], "k_mesh": [6, 4, 1], "largest_force_eV_per_angstrom": 0.254, "relaxation_settled": true, "thickest_mixed_layer_angstrom": 1.2, "contact_atoms": 58, "contact_atoms_over_3.6_angstrom_from_the_semiconductors": 28, "structure_from_the_learned_potential": {"lattice_angstrom": [[-5.11, 0.0, 0.0], [-2.555, -7.665, 0.0], [-1.443, -3.261, 30.589]], "species": ["H", "Pd", "Pd", "Pd", "H", "Pd", "H", "Pd", "H", "B", "H", "H", "H", "H", "H", "H", "N", "N", "N", "N", "H", "B", "B", "B", "B", "B", "B", "N", "N", "N", "N", "N", "N", "B", "B", "B", "B", "B", "B", "N", "N", "N", "N", "N", "N", "B", "B", "B", "B", "B", "B", "N", "N", "N", "N", "N", "N", "B", "B", "B", "B", "B", "B", "N", "N", "N", "N", "N", "N", "B", "B", "B", "B", "B", "B", "N", "N", "N", "N", "N", "N", "B", "B", "B", "B", "B", "B", "N", "N", "N", "N", "N", "N", "B", "B", "B", "B", "B", "B", "N", "N", "N", "N", "N", "N", "B", "B", "B", "B", "B", "B", "N", "N", "N", "N", "N", "N", "B", "B", "B", "B", "B", "B", "H", "N", "H", "N", "N", "H", "H", "H", "H", "H", "H", "Pd", "Pd", "Pd", "Pd", "Pd", "H", "H", "H", "H", "Pd", "Pd", "Pd", "Pd", "Pd", "H", "H", "H", "H", "H", "Pd", "Pd", "Pd", "Pd", "Pd", "H", "H", "H", "H", "H", "Pd", "Pd", "Pd", "Pd", "Pd"], "cartesian_positions_angstrom": [[-3.995, -5.182, -12.164], [-1.209, -3.728, -10.934], [-3.79, -2.189, -10.943], [-6.383, -6.606, -10.908], [-3.016, -0.567, -10.7], [-1.232, -0.646, -10.716], [-2.9, -3.725, -10.498], [-3.855, -5.268, -10.499], [-0.434, -2.193, -10.436], [-6.382, -6.42, -8.951], [-6.389, -4.379, -8.788], [-3.832, -6.938, -8.681], [-3.838, -0.802, -8.719], [-3.843, -4.054, -8.454], [-4.75, -2.536, -8.219], [-2.907, -2.531, -8.227], [-6.388, -5.176, -8.131], [-6.389, -7.644, -8.111], [-3.834, -5.012, -8.104], [-1.278, -0.104, -8.09], [-1.276, -2.524, -7.711], [-0.055, -0.035, -7.23], [-2.5, -0.035, -7.231], [-2.595, -5.114, -7.232], [-5.07, -5.116, -7.229], [-2.408, -2.551, -7.142], [-5.258, -2.552, -7.139], [-2.568, -6.392, -6.328], [-5.104, -6.392, -6.327], [-2.538, -3.841, -6.307], [-5.128, -3.84, -6.303], [-5.114, -1.279, -6.29], [-2.553, -1.279, -6.292], [-6.39, -6.385, -5.427], [-3.835, -6.387, -5.417], [-3.831, -3.83, -5.414], [-3.832, -1.282, -5.402], [-6.388, -3.849, -5.385], [-1.278, -1.266, -5.379], [-6.387, -7.66, -4.514], [-3.828, -5.111, -4.514], [-3.829, -2.56, -4.506], [-6.388, -5.118, -4.502], [-3.834, -7.657, -4.501], [-1.276, -2.556, -4.499], [-5.106, -5.113, -3.608], [-5.108, -2.556, -3.605], [-2.553, -5.112, -3.605], [-2.55, -2.556, -3.603], [-2.556, 0.005, -3.606], [0.002, 0.004, -3.607], [-5.11, -3.832, -2.71], [-5.11, -1.278, -2.71], [-2.555, -3.832, -2.71], [-2.555, -1.278, -2.71], [-5.11, -6.387, -2.71], [-2.555, -6.387, -2.71], [-3.832, -6.387, -1.807], [-3.832, -3.832, -1.807], [-6.387, -6.387, -1.807], [-1.278, -3.832, -1.807], [-1.278, -1.278, -1.807], [-3.832, -1.278, -1.807], [-3.832, -5.11, -0.903], [-3.832, -2.555, -0.903], [-6.387, -5.11, -0.903], [-1.278, -2.555, -0.903], [-1.278, 0.0, -0.903], [-3.832, 0.0, -0.903], [0.0, 0.0, 0.0], [-2.555, -5.11, 0.0], [-2.555, 0.0, 0.0], [-5.11, -5.11, 0.0], [-5.11, -2.555, 0.0], [-2.555, -2.555, 0.0], [-2.555, -6.387, 0.903], [-2.555, -3.832, 0.903], [-5.11, -6.387, 0.903], [-5.11, -3.832, 0.903], [-5.11, -1.278, 0.903], [-2.555, -1.278, 0.903], [-3.832, -1.278, 1.807], [-6.387, -6.387, 1.807], [-1.278, -1.278, 1.807], [-3.832, -6.387, 1.807], [-3.832, -3.832, 1.807], [-1.278, -3.832, 1.807], [-3.832, 0.0, 2.71], [-6.387, -5.11, 2.71], [-1.278, 0.0, 2.71], [-3.832, -5.11, 2.71], [-3.832, -2.555, 2.71], [-1.278, -2.555, 2.71], [-2.554, -2.566, 3.601], [-2.555, -0.001, 3.608], [-5.11, -2.562, 3.602], [0.002, -0.004, 3.604], [-2.554, -5.103, 3.6], [-5.11, -5.107, 3.597], [-5.111, -3.838, 4.496], [-2.554, -3.835, 4.508], [-2.553, -1.284, 4.518], [-2.558, -6.389, 4.511], [-5.111, -1.281, 4.522], [-5.11, -6.383, 4.52], [-6.375, -3.84, 5.393], [-3.85, -3.833, 5.399], [-3.821, -1.319, 5.403], [-1.286, -1.32, 5.403], [-3.821, -6.349, 5.405], [-6.4, -6.352, 5.399], [-3.847, -2.57, 6.312], [-1.279, -2.577, 6.311], [-3.845, -5.096, 6.31], [-6.386, -5.098, 6.314], [-6.387, -7.652, 6.352], [-1.269, -0.018, 6.353], [-5.102, -7.415, 7.11], [-5.104, -0.255, 7.117], [-2.564, -2.644, 7.151], [-2.564, -5.029, 7.153], [-5.156, -2.592, 7.295], [-5.158, -5.09, 7.3], [-2.552, -3.833, 7.747], [-5.116, -6.434, 8.12], [-2.521, -1.932, 8.127], [-5.138, -3.839, 8.132], [-5.093, -1.241, 8.143], [-2.53, -5.747, 8.131], [-4.171, -1.269, 8.585], [-4.24, -6.405, 8.64], [-4.292, -3.838, 8.713], [-2.456, -3.788, 10.08], [-2.438, -0.842, 10.205], [-0.665, -0.958, 10.435], [-5.845, -3.85, 10.528], [-5.87, -6.998, 10.579], [-3.249, -2.34, 10.768], [-3.225, -5.282, 10.766], [-2.571, -6.927, 10.581], [-5.073, -5.441, 10.941], [-4.462, -3.363, 11.6], [-0.838, -0.97, 12.11], [-2.491, -6.957, 12.903], [-5.071, -5.377, 12.931], [-2.454, -3.842, 13.02], [-5.072, -2.382, 12.972], [-2.531, -0.763, 12.936], [-3.292, -5.401, 13.525], [-6.034, -4.105, 14.081], [-3.112, -2.254, 13.995], [-0.566, -0.294, 14.34], [-5.841, -6.916, 13.579], [-4.251, -0.861, 15.229], [-4.236, -6.896, 15.197], [-6.771, -5.408, 15.225], [-4.288, -3.868, 15.26], [-1.752, -2.295, 15.232], [-2.689, -6.851, 16.76], [-5.279, -5.02, 16.23], [-2.745, -3.934, 16.691], [-5.232, -2.311, 17.422], [-2.46, -0.943, 16.143], [-3.429, -2.373, 17.56], [-1.006, -0.727, 17.465], [-6.06, -6.959, 17.461], [-3.453, -5.369, 17.507], [-6.089, -3.876, 17.518]]}, "structure_relaxed_in_r2scan": {"lattice_angstrom": [[-5.11, 0.0, 0.0], [-2.555, -7.665, 0.0], [-1.527, -3.241, 30.759]], "species": ["H", "Pd", "Pd", "Pd", "H", "Pd", "H", "Pd", "H", "B", "H", "H", "H", "H", "H", "H", "N", "N", "N", "N", "H", "B", "B", "B", "B", "B", "B", "N", "N", "N", "N", "N", "N", "B", "B", "B", "B", "B", "B", "N", "N", "N", "N", "N", "N", "B", "B", "B", "B", "B", "B", "N", "N", "N", "N", "N", "N", "B", "B", "B", "B", "B", "B", "N", "N", "N", "N", "N", "N", "B", "B", "B", "B", "B", "B", "N", "N", "N", "N", "N", "N", "B", "B", "B", "B", "B", "B", "N", "N", "N", "N", "N", "N", "B", "B", "B", "B", "B", "B", "N", "N", "N", "N", "N", "N", "B", "B", "B", "B", "B", "B", "N", "N", "N", "N", "N", "N", "B", "B", "B", "B", "B", "B", "H", "N", "H", "N", "N", "H", "H", "H", "H", "H", "H", "Pd", "Pd", "Pd", "Pd", "Pd", "H", "H", "H", "H", "Pd", "Pd", "Pd", "Pd", "Pd", "H", "H", "H", "H", "H", "Pd", "Pd", "Pd", "Pd", "Pd", "H", "H", "H", "H", "H", "Pd", "Pd", "Pd", "Pd", "Pd"], "cartesian_positions_angstrom": [[-3.684, -5.276, -12.291], [-1.202, -3.716, -10.978], [-3.785, -2.164, -10.977], [-6.303, -6.642, -10.924], [-2.936, -0.616, -10.68], [-1.178, -0.612, -10.818], [-2.897, -3.648, -10.506], [-3.733, -5.267, -10.606], [-0.418, -2.204, -10.493], [-6.397, -6.424, -8.989], [-6.391, -4.378, -8.8], [-3.836, -6.994, -8.753], [-3.847, -0.799, -8.73], [-3.84, -4.079, -8.503], [-4.758, -2.541, -8.205], [-2.909, -2.54, -8.215], [-6.393, -5.18, -8.15], [-6.395, -7.64, -8.126], [-3.838, -5.025, -8.128], [-1.28, -0.106, -8.098], [-1.272, -2.535, -7.748], [-0.056, -0.027, -7.244], [-2.506, -0.03, -7.247], [-2.6, -5.113, -7.247], [-5.077, -5.114, -7.249], [-2.397, -2.554, -7.141], [-5.266, -2.552, -7.131], [-2.56, -6.384, -6.326], [-5.105, -6.384, -6.334], [-2.541, -3.835, -6.314], [-5.138, -3.838, -6.31], [-5.123, -1.277, -6.3], [-2.548, -1.283, -6.307], [-6.384, -6.392, -5.436], [-3.835, -6.378, -5.429], [-3.839, -3.824, -5.424], [-3.834, -1.284, -5.424], [-6.396, -3.853, -5.39], [-1.281, -1.261, -5.386], [-6.392, -7.668, -4.517], [-3.836, -5.102, -4.516], [-3.839, -2.554, -4.511], [-6.392, -5.123, -4.504], [-3.839, -7.652, -4.504], [-1.283, -2.556, -4.496], [-5.113, -5.112, -3.619], [-5.113, -2.556, -3.612], [-2.559, -5.112, -3.618], [-2.563, -2.556, -3.613], [-2.562, 0.004, -3.618], [-0.003, 0.003, -3.619], [-5.11, -3.832, -2.71], [-5.11, -1.278, -2.71], [-2.555, -3.832, -2.71], [-2.555, -1.278, -2.71], [-5.11, -6.387, -2.71], [-2.555, -6.387, -2.71], [-3.832, -6.387, -1.807], [-3.832, -3.832, -1.807], [-6.387, -6.387, -1.807], [-1.278, -3.832, -1.807], [-1.278, -1.278, -1.807], [-3.832, -1.278, -1.807], [-3.832, -5.11, -0.903], [-3.832, -2.555, -0.903], [-6.387, -5.11, -0.903], [-1.278, -2.555, -0.903], [-1.278, 0.0, -0.903], [-3.832, 0.0, -0.903], [0.0, 0.0, 0.0], [-2.555, -5.11, 0.0], [-2.555, 0.0, 0.0], [-5.11, -5.11, 0.0], [-5.11, -2.555, 0.0], [-2.555, -2.555, 0.0], [-2.555, -6.387, 0.903], [-2.555, -3.832, 0.903], [-5.11, -6.387, 0.903], [-5.11, -3.832, 0.903], [-5.11, -1.278, 0.903], [-2.555, -1.278, 0.903], [-3.832, -1.278, 1.807], [-6.387, -6.387, 1.807], [-1.278, -1.278, 1.807], [-3.832, -6.387, 1.807], [-3.832, -3.832, 1.807], [-1.278, -3.832, 1.807], [-3.832, 0.0, 2.71], [-6.387, -5.11, 2.71], [-1.278, 0.0, 2.71], [-3.832, -5.11, 2.71], [-3.832, -2.555, 2.71], [-1.278, -2.555, 2.71], [-2.554, -2.564, 3.599], [-2.554, 0.005, 3.612], [-5.11, -2.565, 3.605], [0.0, -0.001, 3.607], [-2.555, -5.094, 3.604], [-5.11, -5.102, 3.604], [-5.107, -3.834, 4.503], [-2.551, -3.825, 4.501], [-2.556, -1.28, 4.51], [-2.553, -6.385, 4.507], [-5.112, -1.28, 4.513], [-5.112, -6.38, 4.52], [-6.375, -3.828, 5.403], [-3.842, -3.828, 5.405], [-3.825, -1.32, 5.403], [-1.286, -1.313, 5.405], [-3.819, -6.342, 5.404], [-6.4, -6.346, 5.408], [-3.831, -2.566, 6.308], [-1.281, -2.566, 6.313], [-3.835, -5.091, 6.298], [-6.4, -5.088, 6.311], [-6.378, -7.652, 6.336], [-1.27, -0.018, 6.345], [-5.096, -7.418, 7.116], [-5.094, -0.238, 7.116], [-2.562, -2.65, 7.143], [-2.573, -5.003, 7.142], [-5.157, -2.586, 7.312], [-5.166, -5.077, 7.312], [-2.562, -3.825, 7.776], [-5.128, -6.424, 8.106], [-2.523, -1.965, 8.135], [-5.161, -3.829, 8.122], [-5.102, -1.227, 8.131], [-2.543, -5.697, 8.131], [-4.218, -1.247, 8.645], [-4.303, -6.409, 8.706], [-4.455, -3.831, 8.857], [-2.499, -3.89, 10.207], [-2.447, -0.88, 10.226], [-0.686, -0.916, 10.57], [-5.898, -3.893, 10.745], [-5.842, -7.051, 10.771], [-3.204, -2.365, 10.843], [-3.258, -5.369, 10.866], [-2.479, -6.909, 10.47], [-5.083, -5.452, 11.082], [-4.553, -3.177, 11.638], [-0.791, -0.919, 12.268], [-2.496, -6.973, 13.041], [-5.084, -5.366, 13.081], [-2.475, -3.858, 13.113], [-5.039, -2.353, 13.106], [-2.517, -0.822, 13.046], [-3.309, -5.415, 13.511], [-6.181, -4.141, 14.233], [-3.175, -2.378, 14.083], [-0.526, -0.208, 14.493], [-5.81, -6.933, 13.504], [-4.269, -0.883, 15.372], [-4.299, -6.93, 15.322], [-6.796, -5.44, 15.369], [-4.289, -3.87, 15.37], [-1.76, -2.324, 15.335], [-2.498, -6.678, 16.817], [-5.227, -5.03, 16.364], [-2.91, -3.903, 16.832], [-5.268, -2.354, 17.589], [-2.423, -0.806, 15.95], [-3.477, -2.367, 17.659], [-0.982, -0.769, 17.585], [-6.065, -6.999, 17.63], [-3.518, -5.409, 17.595], [-6.128, -3.89, 17.602]]}}, {"contact_face": "(111)", "contact_strains_percent": [1.7, 0.7], "area_angstrom2": 52.2, "formula": "H43B80N81Pd37", "electron_barrier_eV": 2.94, "hole_barrier_eV": 2.84, "interface_energy_J_per_m2": 3.05, "rough_electron_barriers_at_the_semiconductors_upper_and_lower_faces_from_the_field_in_its_middle_eV": [3.41, 2.47], "k_mesh": [6, 4, 1], "largest_force_eV_per_angstrom": 0.238, "relaxation_settled": true, "thickest_mixed_layer_angstrom": 0.3, "contact_atoms": 80, "contact_atoms_over_3.6_angstrom_from_the_semiconductors": 42, "structure_from_the_learned_potential": {"lattice_angstrom": [[-5.11, 0.0, 0.0], [-2.555, -10.22, 0.0], [0.857, 2.368, 33.215]], "species": ["H", "H", "Pd", "Pd", "Pd", "Pd", "Pd", "Pd", "Pd", "H", "H", "H", "H", "H", "H", "H", "H", "H", "H", "Pd", "H", "N", "N", "N", "N", "N", "H", "H", "B", "B", "B", "B", "B", "B", "B", "B", "N", "N", "N", "N", "N", "N", "N", "N", "B", "B", "B", "B", "B", "B", "B", "B", "N", "N", "N", "N", "N", "N", "N", "N", "B", "B", "B", "B", "B", "B", "B", "B", "N", "N", "N", "N", "N", "N", "N", "N", "B", "B", "B", "B", "B", "B", "B", "B", "N", "N", "N", "N", "N", "N", "N", "N", "B", "B", "B", "B", "B", "B", "B", "B", "N", "N", "N", "N", "N", "N", "N", "N", "B", "B", "B", "B", "B", "B", "B", "B", "N", "N", "N", "N", "N", "N", "N", "N", "B", "B", "B", "B", "B", "B", "B", "B", "N", "N", "N", "N", "N", "N", "N", "N", "B", "B", "B", "B", "B", "B", "B", "B", "N", "N", "N", "N", "N", "N", "N", "N", "B", "B", "B", "B", "B", "B", "B", "B", "N", "N", "N", "N", "N", "N", "N", "N", "B", "B", "B", "B", "B", "B", "B", "B", "H", "H", "H", "N", "N", "N", "N", "H", "H", "H", "H", "Pd", "H", "H", "H", "Pd", "Pd", "Pd", "Pd", "Pd", "Pd", "Pd", "H", "H", "H", "H", "Pd", "Pd", "Pd", "Pd", "Pd", "Pd", "Pd", "H", "H", "H", "H", "H", "H", "H", "Pd", "Pd", "Pd", "Pd", "Pd", "Pd", "Pd", "H", "H", "H", "H", "H", "H", "H", "Pd", "Pd", "Pd", "Pd", "Pd", "Pd", "Pd"], "cartesian_positions_angstrom": [[-2.804, -7.125, -13.728], [-2.866, -9.946, -12.558], [-4.507, -9.985, -13.154], [-4.487, -1.131, -13.124], [-4.494, -3.981, -13.128], [-1.928, -2.536, -13.113], [-4.516, -6.982, -13.152], [-1.987, -5.426, -13.13], [-6.93, -8.466, -13.013], [-3.743, -5.441, -12.534], [-6.172, -6.83, -12.566], [-3.589, -2.55, -12.448], [-1.11, -3.982, -12.47], [-5.118, -8.605, -12.396], [-2.565, -6.707, -10.734], [-2.507, -0.894, -10.721], [-2.503, -9.699, -10.579], [-5.114, -5.615, -10.567], [-5.11, -3.031, -10.522], [-2.557, -3.874, -10.501], [-5.113, -7.259, -10.487], [-2.496, -8.922, -9.924], [-2.504, -1.521, -9.915], [-5.117, -6.412, -9.921], [-2.561, -6.11, -9.908], [-5.102, -3.795, -9.859], [-4.83, -8.99, -9.772], [-4.838, -1.282, -9.721], [-3.786, -8.928, -9.078], [-6.421, -6.332, -9.061], [-3.809, -6.333, -9.054], [-3.799, -1.318, -9.027], [-1.166, -3.831, -8.963], [-3.94, -3.82, -8.946], [-6.581, -8.941, -8.92], [-1.458, -1.324, -8.898], [-6.394, -7.658, -8.155], [-3.823, -7.648, -8.157], [-1.268, -0.031, -8.146], [-3.8, 0.001, -8.137], [-6.376, -5.098, -8.095], [-3.851, -5.096, -8.093], [-1.269, -2.553, -8.079], [-3.822, -2.55, -8.078], [-5.1, -7.659, -7.241], [-2.575, -7.653, -7.218], [-5.114, -0.014, -7.21], [-5.11, -10.211, -7.202], [-2.556, -5.098, -7.199], [-5.111, -5.112, -7.177], [-5.096, -2.546, -7.167], [-2.567, -2.561, -7.163], [-2.558, -8.943, -6.332], [-5.11, -8.935, -6.33], [-2.555, -6.387, -6.319], [-5.112, -6.395, -6.319], [-2.557, -1.269, -6.304], [-5.104, -1.27, -6.302], [-2.556, -3.832, -6.293], [-5.11, -3.828, -6.292], [-6.39, -8.943, -5.413], [-3.835, -8.941, -5.417], [-6.385, -6.39, -5.41], [-3.834, -6.391, -5.412], [-1.277, -1.273, -5.395], [-3.829, -1.271, -5.393], [-3.833, -3.828, -5.391], [-1.276, -3.835, -5.394], [-6.389, -7.667, -4.515], [-1.276, -5.114, -4.506], [-3.832, -7.668, -4.519], [-3.834, -5.113, -4.515], [-6.386, -10.218, -4.509], [-3.833, -2.548, -4.505], [-3.832, -10.213, -4.513], [-1.277, -2.555, -4.506], [-5.107, -10.218, -3.606], [-5.108, -7.664, -3.608], [-5.106, -5.11, -3.603], [-2.554, -10.22, -3.606], [-2.557, -7.664, -3.608], [-2.557, -5.109, -3.606], [-2.555, -2.556, -3.604], [-5.108, -2.556, -3.603], [-5.11, -8.942, -2.71], [-5.11, -6.387, -2.71], [-5.11, -3.832, -2.71], [-2.555, -8.942, -2.71], [-2.555, -6.387, -2.71], [-2.555, -3.832, -2.71], [-2.555, -1.278, -2.71], [-5.11, -1.278, -2.71], [-1.278, -1.278, -1.807], [-3.832, -8.942, -1.807], [-3.832, -6.387, -1.807], [-3.832, -1.278, -1.807], [-6.387, -8.942, -1.807], [-6.387, -6.387, -1.807], [-1.278, -3.832, -1.807], [-3.832, -3.832, -1.807], [-1.278, 0.0, -0.903], [-3.832, -7.665, -0.903], [-3.832, -5.11, -0.903], [-3.832, 0.0, -0.903], [-6.387, -7.665, -0.903], [-6.387, -5.11, -0.903], [-1.278, -2.555, -0.903], [-3.832, -2.555, -0.903], [-5.11, -2.555, 0.0], [0.0, 0.0, 0.0], [-2.555, -7.665, 0.0], [-2.555, -2.555, 0.0], [-2.555, 0.0, 0.0], [-5.11, -7.665, 0.0], [-5.11, -5.11, 0.0], [-2.555, -5.11, 0.0], [-5.11, -1.278, 0.903], [-2.555, -8.942, 0.903], [-2.555, -6.387, 0.903], [-2.555, -1.278, 0.903], [-5.11, -8.942, 0.903], [-5.11, -6.387, 0.903], [-5.11, -3.832, 0.903], [-2.555, -3.832, 0.903], [-3.832, -3.832, 1.807], [-3.832, -1.278, 1.807], [-6.387, -8.942, 1.807], [-1.278, -3.832, 1.807], [-1.278, -1.278, 1.807], [-3.832, -8.942, 1.807], [-3.832, -6.387, 1.807], [-6.387, -6.387, 1.807], [-3.832, -2.555, 2.71], [-3.832, 0.0, 2.71], [-6.387, -7.665, 2.71], [-1.278, -2.555, 2.71], [-1.278, 0.0, 2.71], [-3.832, -7.665, 2.71], [-3.832, -5.11, 2.71], [-6.387, -5.11, 2.71], [-2.552, -5.107, 3.602], [-2.557, -2.546, 3.601], [-2.556, 0.0, 3.606], [-5.112, -5.113, 3.601], [-5.105, -2.552, 3.603], [0.002, -0.001, 3.609], [-2.554, -7.668, 3.606], [-5.112, -7.675, 3.606], [-2.552, -3.824, 4.505], [-5.105, -1.278, 4.51], [-5.109, -3.838, 4.502], [-2.552, -6.391, 4.516], [-2.554, -1.275, 4.513], [-5.118, -8.948, 4.518], [-5.119, -6.394, 4.509], [-2.556, -8.941, 4.516], [-3.829, -3.831, 5.381], [-3.835, -6.372, 5.385], [-1.273, -3.828, 5.385], [-1.272, -1.279, 5.399], [-3.84, -8.954, 5.404], [-6.39, -6.367, 5.404], [-3.827, -1.283, 5.413], [-6.388, -8.955, 5.425], [-1.27, -0.008, 6.309], [-3.842, -7.663, 6.315], [-3.828, -5.12, 6.303], [-6.378, -5.104, 6.302], [-3.826, -2.562, 6.304], [-1.271, -2.545, 6.313], [-6.373, -10.214, 6.341], [-6.385, -7.684, 6.349], [-2.541, -4.937, 7.081], [-5.093, -2.75, 7.075], [-5.104, -7.454, 7.124], [-5.104, -0.056, 7.162], [-2.57, -7.603, 7.201], [-2.51, -0.073, 7.264], [-5.065, -5.084, 7.287], [-2.514, -2.577, 7.305], [-5.016, -9.177, 7.955], [-5.129, -0.982, 7.978], [-2.584, -6.614, 7.951], [-5.104, -3.763, 8.1], [-5.099, -6.384, 8.1], [-2.543, -3.922, 8.1], [-2.533, -1.314, 8.123], [-6.029, -3.78, 8.547], [-3.438, -3.92, 8.598], [-5.959, -6.397, 8.652], [-3.372, -1.288, 8.696], [-3.055, -8.952, 8.779], [-6.712, -8.81, 9.636], [-3.693, -7.588, 10.289], [-1.129, -0.054, 10.406], [-1.974, -1.598, 10.654], [-4.591, -6.069, 10.718], [-4.584, -3.122, 10.7], [-1.961, -4.669, 10.762], [-2.026, -7.486, 10.906], [-4.548, -0.114, 10.949], [-4.697, -8.922, 11.017], [-3.685, -1.681, 11.262], [-3.666, -4.582, 11.228], [-1.229, -3.13, 11.24], [-5.504, -7.226, 11.82], [-1.188, -0.234, 13.193], [-6.305, -8.94, 13.3], [-3.72, -7.492, 13.211], [-1.138, -3.099, 13.093], [-3.696, -1.675, 13.136], [-6.231, -6.031, 13.093], [-3.677, -4.574, 13.085], [-4.495, -8.997, 13.992], [-2.163, -7.289, 14.132], [-4.868, -6.122, 14.39], [-2.005, -1.699, 14.096], [-4.573, -0.233, 13.903], [-2.367, -4.538, 14.398], [-4.741, -3.294, 14.18], [-5.387, -1.694, 15.465], [-2.88, -0.241, 15.504], [-2.916, -8.97, 15.54], [-5.301, -4.565, 15.395], [-2.783, -3.116, 15.416], [-5.408, -7.451, 15.516], [-2.775, -6.025, 15.429], [-1.015, -0.042, 16.724], [-6.288, -8.974, 17.058], [-3.637, -7.598, 17.02], [-0.992, -2.923, 16.928], [-3.552, -1.47, 16.805], [-6.104, -6.245, 16.818], [-3.659, -4.582, 17.123], [-4.477, -3.086, 17.773], [-1.967, -1.636, 17.785], [-4.561, -0.206, 17.815], [-4.483, -6.057, 17.776], [-1.887, -4.57, 17.693], [-4.563, -8.986, 17.817], [-1.962, -7.494, 17.827]]}, "structure_relaxed_in_r2scan": {"lattice_angstrom": [[-5.11, 0.0, 0.0], [-2.555, -10.22, 0.0], [0.892, 2.458, 33.344]], "species": ["H", "H", "Pd", "Pd", "Pd", "Pd", "Pd", "Pd", "Pd", "H", "H", "H", "H", "H", "H", "H", "H", "H", "H", "Pd", "H", "N", "N", "N", "N", "N", "H", "H", "B", "B", "B", "B", "B", "B", "B", "B", "N", "N", "N", "N", "N", "N", "N", "N", "B", "B", "B", "B", "B", "B", "B", "B", "N", "N", "N", "N", "N", "N", "N", "N", "B", "B", "B", "B", "B", "B", "B", "B", "N", "N", "N", "N", "N", "N", "N", "N", "B", "B", "B", "B", "B", "B", "B", "B", "N", "N", "N", "N", "N", "N", "N", "N", "B", "B", "B", "B", "B", "B", "B", "B", "N", "N", "N", "N", "N", "N", "N", "N", "B", "B", "B", "B", "B", "B", "B", "B", "N", "N", "N", "N", "N", "N", "N", "N", "B", "B", "B", "B", "B", "B", "B", "B", "N", "N", "N", "N", "N", "N", "N", "N", "B", "B", "B", "B", "B", "B", "B", "B", "N", "N", "N", "N", "N", "N", "N", "N", "B", "B", "B", "B", "B", "B", "B", "B", "N", "N", "N", "N", "N", "N", "N", "N", "B", "B", "B", "B", "B", "B", "B", "B", "H", "H", "H", "N", "N", "N", "N", "H", "H", "H", "H", "Pd", "H", "H", "H", "Pd", "Pd", "Pd", "Pd", "Pd", "Pd", "Pd", "H", "H", "H", "H", "Pd", "Pd", "Pd", "Pd", "Pd", "Pd", "Pd", "H", "H", "H", "H", "H", "H", "H", "Pd", "Pd", "Pd", "Pd", "Pd", "Pd", "Pd", "H", "H", "H", "H", "H", "H", "H", "Pd", "Pd", "Pd", "Pd", "Pd", "Pd", "Pd"], "cartesian_positions_angstrom": [[-2.902, -7.17, -13.769], [-2.9, -10.038, -12.608], [-4.531, -10.061, -13.244], [-4.562, -1.217, -13.217], [-4.602, -4.08, -13.206], [-2.035, -2.639, -13.197], [-4.608, -7.078, -13.211], [-2.071, -5.535, -13.213], [-7.023, -8.549, -13.104], [-3.831, -5.543, -12.622], [-6.25, -6.912, -12.585], [-3.698, -2.633, -12.563], [-1.202, -4.083, -12.562], [-5.303, -8.722, -12.514], [-2.563, -6.706, -10.743], [-2.507, -0.892, -10.738], [-2.513, -9.669, -10.609], [-5.112, -5.523, -10.511], [-5.115, -3.047, -10.542], [-2.553, -3.911, -10.539], [-5.108, -7.168, -10.58], [-2.514, -8.923, -9.921], [-2.513, -1.509, -9.922], [-5.114, -6.378, -9.933], [-2.561, -6.103, -9.923], [-5.108, -3.801, -9.866], [-4.859, -8.978, -9.755], [-4.869, -1.3, -9.697], [-3.792, -8.927, -9.084], [-6.416, -6.33, -9.08], [-3.813, -6.334, -9.07], [-3.799, -1.33, -9.031], [-1.188, -3.832, -8.991], [-3.925, -3.825, -8.979], [-6.574, -8.946, -8.942], [-1.445, -1.321, -8.915], [-6.395, -7.66, -8.162], [-3.825, -7.657, -8.161], [-1.268, -0.024, -8.153], [-3.804, -0.009, -8.152], [-6.372, -5.099, -8.106], [-3.852, -5.097, -8.106], [-1.276, -2.553, -8.092], [-3.826, -2.553, -8.087], [-5.105, -7.661, -7.255], [-2.571, -7.656, -7.236], [-5.113, -0.017, -7.227], [-5.11, -10.217, -7.224], [-2.558, -5.102, -7.225], [-5.111, -5.113, -7.198], [-5.104, -2.549, -7.189], [-2.568, -2.562, -7.186], [-2.557, -8.947, -6.339], [-5.105, -8.941, -6.34], [-2.556, -6.387, -6.327], [-5.113, -6.398, -6.321], [-2.556, -1.272, -6.31], [-5.106, -1.272, -6.311], [-2.556, -3.834, -6.304], [-5.111, -3.829, -6.302], [-6.387, -8.942, -5.427], [-3.832, -8.942, -5.424], [-6.389, -6.391, -5.418], [-3.834, -6.392, -5.419], [-1.279, -1.273, -5.406], [-3.83, -1.271, -5.404], [-3.835, -3.832, -5.402], [-1.277, -3.835, -5.404], [-6.388, -7.669, -4.521], [-1.278, -5.113, -4.51], [-3.832, -7.669, -4.52], [-3.833, -5.113, -4.514], [-6.387, -10.215, -4.514], [-3.832, -2.551, -4.507], [-3.833, -10.216, -4.515], [-1.278, -2.553, -4.51], [-5.11, -10.217, -3.608], [-5.11, -7.666, -3.612], [-5.109, -5.113, -3.608], [-2.556, -10.217, -3.608], [-2.555, -7.666, -3.612], [-2.557, -5.113, -3.608], [-2.554, -2.554, -3.605], [-5.111, -2.554, -3.605], [-5.11, -8.942, -2.71], [-5.11, -6.387, -2.71], [-5.11, -3.832, -2.71], [-2.555, -8.942, -2.71], [-2.555, -6.387, -2.71], [-2.555, -3.832, -2.71], [-2.555, -1.278, -2.71], [-5.11, -1.278, -2.71], [-1.278, -1.278, -1.807], [-3.832, -8.942, -1.807], [-3.832, -6.387, -1.807], [-3.832, -1.278, -1.807], [-6.387, -8.942, -1.807], [-6.387, -6.387, -1.807], [-1.278, -3.832, -1.807], [-3.832, -3.832, -1.807], [-1.278, 0.0, -0.903], [-3.832, -7.665, -0.903], [-3.832, -5.11, -0.903], [-3.832, 0.0, -0.903], [-6.387, -7.665, -0.903], [-6.387, -5.11, -0.903], [-1.278, -2.555, -0.903], [-3.832, -2.555, -0.903], [-5.11, -2.555, 0.0], [0.0, 0.0, 0.0], [-2.555, -7.665, 0.0], [-2.555, -2.555, 0.0], [-2.555, 0.0, 0.0], [-5.11, -7.665, 0.0], [-5.11, -5.11, 0.0], [-2.555, -5.11, 0.0], [-5.11, -1.278, 0.903], [-2.555, -8.942, 0.903], [-2.555, -6.387, 0.903], [-2.555, -1.278, 0.903], [-5.11, -8.942, 0.903], [-5.11, -6.387, 0.903], [-5.11, -3.832, 0.903], [-2.555, -3.832, 0.903], [-3.832, -3.832, 1.807], [-3.832, -1.278, 1.807], [-6.387, -8.942, 1.807], [-1.278, -3.832, 1.807], [-1.278, -1.278, 1.807], [-3.832, -8.942, 1.807], [-3.832, -6.387, 1.807], [-6.387, -6.387, 1.807], [-3.832, -2.555, 2.71], [-3.832, 0.0, 2.71], [-6.387, -7.665, 2.71], [-1.278, -2.555, 2.71], [-1.278, 0.0, 2.71], [-3.832, -7.665, 2.71], [-3.832, -5.11, 2.71], [-6.387, -5.11, 2.71], [-2.554, -5.108, 3.61], [-2.555, -2.554, 3.61], [-2.556, -0.001, 3.619], [-5.111, -5.104, 3.608], [-5.108, -2.553, 3.612], [0.001, -0.003, 3.621], [-2.554, -7.669, 3.62], [-5.112, -7.67, 3.62], [-2.554, -3.832, 4.503], [-5.11, -1.28, 4.511], [-5.111, -3.834, 4.505], [-2.556, -6.388, 4.515], [-2.556, -1.28, 4.508], [-5.113, -8.944, 4.529], [-5.113, -6.384, 4.508], [-2.555, -8.942, 4.528], [-3.831, -3.826, 5.409], [-3.836, -6.368, 5.404], [-1.276, -3.822, 5.412], [-1.282, -1.287, 5.413], [-3.837, -8.955, 5.43], [-6.388, -6.365, 5.413], [-3.825, -1.289, 5.424], [-6.387, -8.956, 5.445], [-1.272, -0.019, 6.316], [-3.844, -7.656, 6.323], [-3.828, -5.117, 6.314], [-6.38, -5.104, 6.306], [-3.822, -2.561, 6.305], [-1.274, -2.547, 6.314], [-6.383, -10.223, 6.341], [-6.393, -7.677, 6.352], [-2.54, -4.994, 7.126], [-5.092, -2.642, 7.137], [-5.112, -7.46, 7.141], [-5.104, -0.074, 7.179], [-2.57, -7.606, 7.218], [-2.524, -0.079, 7.263], [-5.067, -5.071, 7.306], [-2.516, -2.574, 7.312], [-5.05, -9.166, 7.936], [-5.108, -1.224, 7.811], [-2.567, -6.478, 7.833], [-5.101, -3.745, 8.111], [-5.094, -6.388, 8.111], [-2.538, -3.921, 8.099], [-2.516, -1.304, 8.128], [-6.024, -3.758, 8.558], [-3.437, -3.906, 8.583], [-5.933, -6.388, 8.689], [-3.306, -1.289, 8.768], [-3.023, -8.981, 8.774], [-6.722, -8.892, 9.621], [-3.673, -7.57, 10.305], [-1.144, -0.108, 10.417], [-1.977, -1.624, 10.789], [-4.6, -6.12, 10.817], [-4.561, -3.174, 10.748], [-1.97, -4.696, 10.839], [-2.023, -7.541, 10.961], [-4.554, -0.13, 10.979], [-4.647, -8.946, 11.01], [-3.726, -1.671, 11.29], [-3.677, -4.636, 11.268], [-1.176, -3.172, 11.248], [-5.511, -7.258, 11.879], [-1.19, -0.243, 13.238], [-6.295, -8.973, 13.317], [-3.726, -7.505, 13.246], [-1.145, -3.126, 13.158], [-3.724, -1.698, 13.195], [-6.258, -6.05, 13.177], [-3.686, -4.59, 13.162], [-4.543, -8.989, 14.014], [-2.216, -7.272, 14.187], [-4.911, -6.118, 14.451], [-2.036, -1.735, 13.988], [-4.581, -0.228, 13.986], [-2.4, -4.584, 14.512], [-4.725, -3.396, 14.16], [-5.424, -1.691, 15.532], [-2.893, -0.259, 15.541], [-2.907, -8.984, 15.559], [-5.351, -4.58, 15.47], [-2.817, -3.133, 15.489], [-5.414, -7.486, 15.547], [-2.813, -6.055, 15.511], [-1.02, -0.048, 16.653], [-6.303, -8.983, 17.165], [-3.674, -7.582, 17.137], [-0.941, -2.831, 16.866], [-3.502, -1.39, 16.8], [-6.068, -6.252, 16.817], [-3.649, -4.582, 17.2], [-4.53, -3.128, 17.826], [-2.013, -1.665, 17.857], [-4.592, -0.226, 17.86], [-4.526, -6.068, 17.832], [-1.938, -4.588, 17.775], [-4.573, -9.008, 17.844], [-1.973, -7.498, 17.857]]}}], "notes_on_the_results": {"notes": ["in cells 1 and 2 one or more of the contact's atoms have at least four N neighbours, as in their nitride, which the mixed layer's thickness can miss; the barrier is that of this reacted interface", "the search could add or remove atoms at the chemical potentials given, as if from a reservoir, and the interface energy includes what that gained; had the two crystals been their only source, with pure elements left over, the same cells would give 3.10 J/m², or less if those elements reacted in turn"]}, "run_times": ["structure search with the learned potential PET-MAD, 3 runs (149 to 241 atoms): 895 to 1,021 s each on 16 vCPUs (AMD EPYC, Intel Xeon).", "r²SCAN relaxation in our DFT code, 2 runs (168 to 241 atoms): 192 to 754 s each on 16 vCPUs (AMD EPYC, Intel Xeon).", "r²SCAN single point in our DFT code (168 atoms): 323 s on 16 vCPUs (AMD EPYC).", "r²SCAN single point in our DFT code (241 atoms): 281 s on 16 vCPUs (Intel Xeon)."]}